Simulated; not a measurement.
{"formula": "HoPdGa2", "space_group": "Cmcm", "property": "electric field gradients and quadrupole couplings", "method": {"name": "r²SCAN", "program": "our DFT code", "known_error": "In our tests on 74 crystals, 83 quadrupole couplings of various elements lay typically 10% from the measured ones, and within 25% four times in five, though small ones can be far off."}, "notes": ["The gradients are for atoms at rest. Vzz is the tensor's principal value of largest size. A coupling is the size of eQVzz/h, for the isotope's tabulated quadrupole moment Q (Stone, IAEA, INDC(NDS)-0833, 2021).", "The gradient at Pd is what is left of large parts that cancel. In our repeats of gradients over 0.3 × 10²¹ V/m² that passed our other checks, our DFT code's and VASP's sizes differed by over a quarter at 3 of 36 sites of Pd and 12 of 55 of Pt.", "In our tests on five metals of lanthanides with 4f in the core, each relaxed in both codes, our DFT code's and VASP's gradients at atoms other than the lanthanide and Pt differed by up to a quarter, and small ones and their asymmetries by more.", "Any hyperfine field from the 4f moments of Ho is left out.", "The remaining notes are on the crystal's structure and ground state.", "Ho is calculated as trivalent, with its 4f electrons held in the core, so their moment and levels are left out. Its PAW file is pslibrary's, regenerated with an added f projector that was set by agreement with VASP."], "caution": "Some of these results are doubtful; see the notes after them.", "values": {"sites": {"Ho": {"Vzz_1e21_V_per_m2": null}, "Pd": {"Vzz_1e21_V_per_m2": -4.03, "asymmetry": 0.88, "isotope": "105Pd", "quadrupole_coupling_size_MHz": 64.2, "highest_NQR_line_MHz": 17.3}, "Ga": {"Vzz_1e21_V_per_m2": 3.8, "asymmetry": 0.26, "Vzz_axis": "at 81° to its shortest bond (to Ga)", "isotope": "69Ga", "quadrupole_coupling_size_MHz": 15.7, "highest_NQR_line_MHz": 7.94}}}, "structure": {"cell": {"a": 4.393, "b": 10.035, "c": 6.55}, "sites": [["Ho", "4c", 0, 0.089, 0.25], ["Pd", "4c", 0, 0.7995, 0.25], ["Ga", "8f", 0, 0.373, 0.054]], "relaxed_in": "r²SCAN", "starting_structure": "a calculated one from the Materials Project"}, "ground_state": {"method": "r²SCAN", "program": "our DFT code", "energy_above_hull_meV_per_atom": 0, "magnetic_order_without_4f_moments": "none"}, "notes_on_the_results": {"notes": ["In 10²¹ V/m², Vzz comes out as +6.92 (asymmetry 0.90) at Ho. That isn't given as a value, since the 4f electrons are frozen as a round shell, which leaves out their own gradient.", "By Löwdin's projections, Ga's p orbital along the axis of Vzz holds 0.72 electrons, and the two across it 0.82 each on average. These counts move charge from anions to cations, so they compare only between sites with like neighbours, and to about 0.03 electron. In our tests an imbalance of under 0.2 electron followed the gradient poorly.", "At Pd, a coarser mesh of k-points may change the gradient by up to a quarter, or by 0.04 × 10²¹ V/m² where it is small.", "Where the asymmetry is near 1, Vzz's sign and axis say little."]}, "run_times": {"this_property": ["Our DFT code, r²SCAN single point with electric field gradients, 2 runs (8 atoms): 12 s (1,350 k-points) and 21 s (2,688 k-points) on 16 vCPUs (AMD EPYC).", "Our DFT code, r²SCAN single point (8 atoms, 600 k-points): 25 s on 4 vCPUs (AMD EPYC).", "Together these used 10 vCPU-minutes."]}}